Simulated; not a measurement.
{"formula": "Co2RuGa3", "space_group": "P4/mmm", "property": "vacancy", "of": {"defect": "Ru vacancy", "charge": 0}, "method": {"name": "r²SCAN supercell, relaxed in a fixed cell", "program": "dft", "known_error": "In 25 pure metals the vacancy's energy was 0.3 eV from the measured one on average and up to 1.1 eV off; no alloy or metallic compound was checked, and of magnetic compounds only two oxides, whose O vacancies were 0.3 and 0.9 eV too high."}, "notes": ["It is in an antiferromagnetic supercell of 72 atoms that repeats every 10.4 Å.", "In the compound the chemical potential of Ru is at most its element's, and wherever it is lower, the vacancy costs less by as much.", "The remaining notes are on the crystal's structure and ground state.", "r²SCAN puts the magnetic metals Cr, Fe and Co too low in energy beside many of their compounds, so one that has been made can seem unstable, most of all where that element is among its competing phases.", "r²SCAN can give a metal moments that are too large, or that the real one lacks, and can choose the wrong order."], "caution": "The crystal's structure or ground state is in some doubt; see the notes after the results.", "structure": {"cell": {"a": 2.935, "c": 8.608}, "sites": [["Co", "2g", 0, 0, 0.3404], ["Ru", "1a", 0, 0, 0], ["Ga", "1d", 0.5, 0.5, 0.5], ["Ga", "2h", 0.5, 0.5, 0.1749]], "relaxed_in": "r²SCAN", "starting_structure": "a calculated one from the Alexandria database"}, "values": {"formation_energy_with_its_atom_put_in_its_element_eV": 0.75, "the_same_with_no_atom_moved_eV": 0.88, "element_as": "hcp Ru (space group P6_3/mmc)", "change_of_net_moment_muB": 0.0}, "ground_state": {"method": "r²SCAN", "program": "dft", "energy_above_hull_meV_per_atom": 51, "magnetic_order": "antiferromagnetic"}, "notes_on_the_results": {"notes": ["Relaxing moves the nearest atoms: 8 Ga by 0.05 Å inwards; 4 Ru by 0.03 Å inwards; 2 Co by 0.03 Å outwards.", "A learned potential (PET-OMat) gave DFT its first guess, and found no other low minimum by pushing the atoms around this vacancy.", "The remaining notes are on the crystal's structure and ground state.", "In its magnetic order, a distortion strains the crystal by up to 1.2%, which is averaged out in the structure that is given."]}, "run_times": {"this_property": ["The learned potential PET-OMat, relaxations of a supercell with a vacancy (71 atoms, 1 defect position): 26 s on 16 vCPUs (AMD EPYC).", "r²SCAN relaxation in a fixed cell, 2 runs (3×3×3 k-mesh, spin-polarised): 5.6 min (72 atoms, 4 steps) and 5.9 min (71 atoms, 5 steps) on 16 vCPUs (Intel Xeon).", "r²SCAN single point, 3 runs (spin-polarised): from 57 s (12 atoms, 1,152 k-points) to 19 min (71 atoms, 192 k-points) on 16 vCPUs (Intel Xeon), summing to 23 min.", "r²SCAN single point (12 atoms, 162 k-points, spin-polarised): 61 s on 4 vCPUs (Intel Xeon).", "Together these used 9.4 vCPU-hours.", "Its runs, timed or not, include those on the perfect crystal, but not any shared ones behind its element's energy."]}}